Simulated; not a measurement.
{"series": "Groups on a site of S, in monolayer PtS₂", "what_changes": "what is put in", "about": "These values are gathered from the members' own records, and the series may have further members that aren't given here. A pair of members is compared in the methods that have both. The methods disagree on it if two put it in opposite orders, each by more than any stated margin, and it's otherwise too close to tell if one is within that margin. Signs are counted likewise. A percentage is null where the mean size is within the margin. Agreement between methods doesn't show that they're right.", "quantities": [{"quantity": "the neutral defect's formation energy, with every element from its own phase, in eV", "methods_and_checks": ["Plane-wave DFT, of single defects or pairs in free-standing monolayers, in cells of 72 to 252 sites at Γ, with no spin–orbit coupling. Each charge's lowest shape and spin was searched for, and charged cells are corrected to a lone defect. HSE06, r²SCAN+rVV10 and rev-vdW-DF2 are relaxed on their own lattices. The screened hybrid, whose exact exchange follows the sheet's screening, is a single point on HSE06's structure. X_Y is X on a site of Y, v a vacancy, ad an adatom and i an interstitial. The levels missed their lab check, by about 15% of the gap against 12 that were measured on substrates, and ordered those no better than chance. HSE06's type of doping was right in 24 of 26 cases. No formation energy was checked against a measurement."], "members": [{"member": "CH_S", "HSE06": 3.15, "r²SCAN+rVV10": 2.97, "rev-vdW-DF2": 2.87}, {"member": "NH_S", "HSE06": 1.18, "r²SCAN+rVV10": 0.97, "rev-vdW-DF2": 1.0}, {"member": "OH_S", "HSE06": -0.35, "r²SCAN+rVV10": -0.54, "rev-vdW-DF2": -0.5}, {"member": "CN_S", "HSE06": 3.33, "r²SCAN+rVV10": 3.16, "rev-vdW-DF2": 3.11}, {"member": "CO_S", "HSE06": 0.75, "r²SCAN+rVV10": 0.48, "rev-vdW-DF2": 0.39}, {"member": "N₂_S", "note": "The defect overlaps its images, so this value depends on the cell's size. In r²SCAN+rVV10 it moves by +0.13 eV from Γ to the zone's boundary. At the charge 0, r²SCAN+rVV10 has another shape or spin than HSE06, and rev-vdW-DF2 starts from that. At the charge 0 the same atoms were 1.4 eV lower as another defect, in HSE06, which isn't counted.", "HSE06": 3.37, "r²SCAN+rVV10": 2.94, "rev-vdW-DF2": 2.82}, {"member": "NO_S", "HSE06": 1.95, "r²SCAN+rVV10": 1.39, "rev-vdW-DF2": 1.32}, {"member": "O₂_S", "HSE06": -0.3, "r²SCAN+rVV10": -0.91, "rev-vdW-DF2": -0.99}], "agreement": {"margin": 0.1, "all methods": {"on_each_member's_sign": {"agree": 8, "disagree": 0}, "on_each_pair's_order": {"agree": 25, "disagree": 0, "too_close_to_tell": 3}}, "r²SCAN+rVV10 against HSE06": {"on_each_member's_sign": {"agree": 8, "disagree": 0}, "on_each_pair's_order": {"agree": 25, "disagree": 0, "too_close_to_tell": 3}, "mean_difference": -0.328, "mean_absolute_difference_as_percent_of_the_mean_size": 18.2, "mean_absolute_difference_in_changes_between_members_as_percent_of_their_mean_size": 11.0}, "rev-vdW-DF2 against HSE06": {"on_each_member's_sign": {"agree": 8, "disagree": 0}, "on_each_pair's_order": {"agree": 25, "disagree": 0, "too_close_to_tell": 3}, "mean_difference": -0.383, "mean_absolute_difference_as_percent_of_the_mean_size": 21.3, "mean_absolute_difference_in_changes_between_members_as_percent_of_their_mean_size": 13.6}}}, {"quantity": "the (+1/0) level, in eV above the middle of each method's own gap", "methods_and_checks": ["Plane-wave DFT, of single defects or pairs in free-standing monolayers, in cells of 72 to 252 sites at Γ, with no spin–orbit coupling. Each charge's lowest shape and spin was searched for, and charged cells are corrected to a lone defect. HSE06, r²SCAN+rVV10 and rev-vdW-DF2 are relaxed on their own lattices. The screened hybrid, whose exact exchange follows the sheet's screening, is a single point on HSE06's structure. X_Y is X on a site of Y, v a vacancy, ad an adatom and i an interstitial. The levels missed their lab check, by about 15% of the gap against 12 that were measured on substrates, and ordered those no better than chance. HSE06's type of doping was right in 24 of 26 cases. No formation energy was checked against a measurement."], "members": [{"member": "CH_S", "note": "HSE06's gap is 2.69 eV.", "HSE06": -1.17, "screened hybrid": -1.16, "r²SCAN+rVV10": -1.1, "rev-vdW-DF2": -0.98}, {"member": "NH_S", "note": "No such level was found in or near the gap."}, {"member": "OH_S", "note": "HSE06's gap is 2.69 eV.", "HSE06": 0.05, "screened hybrid": 0.05, "r²SCAN+rVV10": 0.05, "rev-vdW-DF2": 0.02}, {"member": "CN_S", "note": "HSE06's gap is 2.69 eV.", "HSE06": -0.27, "screened hybrid": -0.27, "r²SCAN+rVV10": -0.25, "rev-vdW-DF2": -0.22}, {"member": "CO_S", "note": "HSE06's gap is 2.69 eV.", "HSE06": -0.84, "screened hybrid": -0.83, "r²SCAN+rVV10": -0.79, "rev-vdW-DF2": -0.7}, {"member": "N₂_S", "note": "HSE06's gap is 2.69 eV. At the charge 0, r²SCAN+rVV10 has another shape or spin than HSE06, and rev-vdW-DF2 starts from that. At the charge +1 the same atoms were 1.1 eV lower as another defect, in HSE06, which isn't counted. At the charge 0 the same atoms were 1.4 eV lower as another defect, in HSE06, which isn't counted.", "HSE06": -0.54, "screened hybrid": -0.53, "r²SCAN+rVV10": -0.51, "rev-vdW-DF2": -0.52}, {"member": "NO_S", "note": "HSE06's gap is 2.69 eV.", "HSE06": -0.83, "screened hybrid": -0.92, "r²SCAN+rVV10": -0.89, "rev-vdW-DF2": -0.71}, {"member": "O₂_S", "note": "HSE06's gap is 2.69 eV.", "HSE06": -1.51, "screened hybrid": -1.43, "r²SCAN+rVV10": -1.31, "rev-vdW-DF2": -1.18}], "agreement": {"margin": 0.1, "all methods": {"on_each_member's_sign": {"agree": 6, "disagree": 0, "too_close_to_tell": 1}, "on_each_pair's_order": {"agree": 20, "disagree": 0, "too_close_to_tell": 1}}, "screened hybrid against HSE06": {"on_each_member's_sign": {"agree": 6, "disagree": 0, "too_close_to_tell": 1}, "on_each_pair's_order": {"agree": 20, "disagree": 0, "too_close_to_tell": 1}, "mean_difference": 0.00286, "mean_absolute_difference_as_percent_of_the_mean_size": 3.8, "mean_absolute_difference_in_changes_between_members_as_percent_of_their_mean_size": 8.0}, "r²SCAN+rVV10 against HSE06": {"on_each_member's_sign": {"agree": 6, "disagree": 0, "too_close_to_tell": 1}, "on_each_pair's_order": {"agree": 20, "disagree": 0, "too_close_to_tell": 1}, "mean_difference": 0.0443, "mean_absolute_difference_as_percent_of_the_mean_size": 8.3, "mean_absolute_difference_in_changes_between_members_as_percent_of_their_mean_size": 14.0}, "rev-vdW-DF2 against HSE06": {"on_each_member's_sign": {"agree": 6, "disagree": 0, "too_close_to_tell": 1}, "on_each_pair's_order": {"agree": 20, "disagree": 0, "too_close_to_tell": 1}, "mean_difference": 0.117, "mean_absolute_difference_as_percent_of_the_mean_size": 16.9, "mean_absolute_difference_in_changes_between_members_as_percent_of_their_mean_size": 22.3}}}, {"quantity": "the (0/-1) level, in eV above the middle of each method's own gap", "methods_and_checks": ["Plane-wave DFT, of single defects or pairs in free-standing monolayers, in cells of 72 to 252 sites at Γ, with no spin–orbit coupling. Each charge's lowest shape and spin was searched for, and charged cells are corrected to a lone defect. HSE06, r²SCAN+rVV10 and rev-vdW-DF2 are relaxed on their own lattices. The screened hybrid, whose exact exchange follows the sheet's screening, is a single point on HSE06's structure. X_Y is X on a site of Y, v a vacancy, ad an adatom and i an interstitial. The levels missed their lab check, by about 15% of the gap against 12 that were measured on substrates, and ordered those no better than chance. HSE06's type of doping was right in 24 of 26 cases. No formation energy was checked against a measurement."], "members": [{"member": "CH_S", "note": "HSE06's gap is 2.69 eV.", "HSE06": -0.27, "screened hybrid": -0.19, "r²SCAN+rVV10": -0.12, "rev-vdW-DF2": -0.07}, {"member": "NH_S", "note": "No such level was found in or near the gap."}, {"member": "OH_S", "note": "HSE06's gap is 2.69 eV.", "HSE06": 0.88, "screened hybrid": 0.89, "r²SCAN+rVV10": 0.86, "rev-vdW-DF2": 0.76}, {"member": "CN_S", "note": "HSE06's gap is 2.69 eV.", "HSE06": 0.96, "screened hybrid": 0.85, "r²SCAN+rVV10": 0.72, "rev-vdW-DF2": 0.61}, {"member": "CO_S", "note": "HSE06's gap is 2.69 eV.", "HSE06": 0.44, "screened hybrid": 0.44, "r²SCAN+rVV10": 0.46, "rev-vdW-DF2": 0.45}, {"member": "N₂_S", "note": "HSE06's gap is 2.69 eV. At the charge 0, r²SCAN+rVV10 has another shape or spin than HSE06, and rev-vdW-DF2 starts from that. At the charge 0 the same atoms were 1.4 eV lower as another defect, in HSE06, which isn't counted. At the charge -1 the same atoms were 0.8 eV lower as another defect, in r²SCAN+rVV10's rough search, which isn't counted.", "HSE06": 0.61, "screened hybrid": 0.53, "r²SCAN+rVV10": 0.48, "rev-vdW-DF2": 0.51}, {"member": "NO_S", "note": "HSE06's gap is 2.69 eV.", "HSE06": 0.71, "screened hybrid": 0.61, "r²SCAN+rVV10": 0.5, "rev-vdW-DF2": 0.33}, {"member": "O₂_S", "note": "HSE06's gap is 2.69 eV.", "HSE06": 1.39, "screened hybrid": 1.36, "r²SCAN+rVV10": 1.3, "rev-vdW-DF2": 1.2}], "agreement": {"margin": 0.1, "all methods": {"on_each_member's_sign": {"agree": 6, "disagree": 0, "too_close_to_tell": 1}, "on_each_pair's_order": {"agree": 16, "disagree": 1, "too_close_to_tell": 4}}, "screened hybrid against HSE06": {"on_each_member's_sign": {"agree": 7, "disagree": 0}, "on_each_pair's_order": {"agree": 18, "disagree": 0, "too_close_to_tell": 3}, "mean_difference": -0.0329, "mean_absolute_difference_as_percent_of_the_mean_size": 7.8, "mean_absolute_difference_in_changes_between_members_as_percent_of_their_mean_size": 13.8}, "r²SCAN+rVV10 against HSE06": {"on_each_member's_sign": {"agree": 7, "disagree": 0}, "on_each_pair's_order": {"agree": 17, "disagree": 0, "too_close_to_tell": 4}, "mean_difference": -0.0743, "mean_absolute_difference_as_percent_of_the_mean_size": 16.3, "mean_absolute_difference_in_changes_between_members_as_percent_of_their_mean_size": 27.7}, "rev-vdW-DF2 against HSE06": {"on_each_member's_sign": {"agree": 6, "disagree": 0, "too_close_to_tell": 1}, "on_each_pair's_order": {"agree": 16, "disagree": 1, "too_close_to_tell": 4}, "mean_difference": -0.133, "mean_absolute_difference_as_percent_of_the_mean_size": 25.7, "mean_absolute_difference_in_changes_between_members_as_percent_of_their_mean_size": 40.5}}}]}